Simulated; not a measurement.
{"formula": "BaCr2As2", "space_group": "I4/mmm", "property": "Bader charges", "method": {"name": "r²SCAN, with Bader's analysis of the density", "program": "our DFT code", "known_error": "In our tests on over 100 crystals, our DFT code's and VASP's mean charges of an element differed by 0.01 e in the median, and by about 0.3 e at most, in perchlorates, where our DFT code's match a calculation with all the electrons."}, "notes": ["A Bader charge is not an oxidation state: in a salt it's usually smaller, and in an alloy it also counts how the atoms share the space.", "Our own script averages the atoms' charges, and gives any maximum of the density on a bond between two like atoms of a non-metal or metalloid to those atoms.", "Electrons between the atoms, as in an electride, count as an atom's unless the density has a maximum there.", "The remaining notes are on the crystal's structure and ground state.", "r²SCAN can give a metal moments that are too large, or that the real one lacks, and can choose the wrong order.", "r²SCAN's large moments on Cr made several metals' volumes over 5% too large in our tests."], "values": {"mean_charges_e": {"Ba": 1.34, "Cr": 0.75, "As": -1.42}, "mean_basin_volumes_Å3": {"Ba": 26.8, "Cr": 14.0, "As": 29.1}}, "structure": {"cell": {"a": 4.176, "c": 12.955}, "sites": [["Ba", "2a", 0, 0, 0], ["Cr", "4d", 0, 0.5, 0.25], ["As", "4e", 0, 0, 0.3596]], "relaxed_in": "r²SCAN", "starting_structure": "a calculated one from the Materials Project"}, "ground_state": {"method": "r²SCAN", "program": "our DFT code", "energy_above_hull_meV_per_atom": 0, "magnetic_order": "antiferromagnetic"}, "run_times": {"this_property": ["Our DFT code, r²SCAN single point with Bader charges (10 atoms, 392 k-points, spin-polarised): 15 s on 16 vCPUs (Intel Xeon)."]}}